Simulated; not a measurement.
{"formula": "Lu5GaS9", "space_group": "P-1", "property": "point defect", "of": {"defect": "F on S's site", "site": ["S", "2i", 0.0869, 0.9819, 0.8147]}, "method": {"name": "HSE06 supercell at one k-point, with the atoms held where r²SCAN left them after a search in PBEsol, and corrected for its size", "program": "VASP 6.6.1, with our DFT code for the band gap and the permittivities, and pydefect 0.10.1 for the correction"}, "notes": ["Only the nearest neighbours are listed, so longer bonds may be left out.", "The remaining notes are on the crystal's structure and ground state.", "The gap in r²SCAN is typically 20 to 30% too narrow, by our tests."], "caution": "Some of these results are doubtful; see the notes after them.", "values": {"host_band_gap_eV": 2.76, "stable_charges": [1, 0], "transition_levels": [{"charges": "+1/0", "above_valence_band_eV": 2.71, "below_conduction_band_eV": 0.05, "kind": "shallow donor"}]}, "structure": {"cell": {"a": 7.745, "b": 10.045, "c": 10.147, "alpha": 106.29, "beta": 100.27, "gamma": 101.86}, "sites": [["Lu", "2i", 0.0358, 0.1891, 0.4565], ["Lu", "2i", 0.1375, 0.8537, 0.2227], ["Lu", "2i", 0.2486, 0.4896, 0.0101], ["Lu", "2i", 0.3097, 0.8218, 0.8782], ["Lu", "2i", 0.361, 0.1575, 0.7668], ["Ga", "2i", 0.3772, 0.5978, 0.4747], ["S", "2i", 0.0484, 0.6678, 0.9572], ["S", "2i", 0.0869, 0.9819, 0.8147], ["S", "2i", 0.1396, 0.3217, 0.7359], ["S", "2i", 0.1884, 0.6634, 0.6097], ["S", "2i", 0.2324, 0.0038, 0.4942], ["S", "2i", 0.3258, 0.3508, 0.3996], ["S", "2i", 0.3493, 0.6766, 0.2794], ["S", "2i", 0.418, 0.9923, 0.1545], ["S", "2i", 0.4801, 0.3338, 0.0393]], "relaxed_in": "r²SCAN", "starting_structure": "a measured one from the Crystallography Open Database"}, "ground_state": {"method": "r²SCAN", "program": "our DFT code", "energy_above_hull_meV_per_atom": 0, "magnetic_order": "none"}, "notes_on_the_results": {"notes": ["Charges from +1 to −1 were calculated, in a supercell of 60 atoms whose images lie 11.4 Å apart. There, at one mean-value k-point, away from Γ, VASP relaxed 13 defect structures with PBEsol, and then, with r²SCAN, the best at each charge that the defect held. A relaxation stops, often at its first step in the second functional, once it is predicted to gain under 4 meV more in the first or 8 meV in the second, and that gain is counted. One that runs out of steps may have up to 50 meV left. The size correction (after Kumagai and Oba) uses a static permittivity of 12.2 to 13.5 by axis. Of three sites it is on the one that is lowest at a charge of +1, by 0.02 and 0.14 eV in PBEsol. Its other charges were started only there, and on another site its levels may differ. Of the nine sites that S has, only three were calculated.", "VASP then ran HSE06 on two of the defect's structures and on the perfect cell, with the atoms held. Those are the states that were stable in r²SCAN or might become so, and the hybrid hasn't tested any other charge. The valence-band top is the perfect cell's highest level, moved by r²SCAN's step from its k-point to the true top, and the gap of 2.8 eV is HSE06's by our DFT code.", "As the Fermi level rises through the gap, the defect's charge goes from +1 to 0. (+1/0) is shallow: no deeper state of its electron was found, and a hydrogen-like model with a calculated band mass of 0.58 free-electron masses binds it by roughly 0.047 eV. No negative state was found to be stable in the gap.", "Counting from the valence-band top, the study from r²SCAN's energies, in the same gap, has (+1/0) shallow, about 0.047 eV from the conduction-band bottom by a hydrogen-like model.", "At a charge of +1, it has 3 Lu at 2.32 to 2.42 Å, where S had 4 Lu at 2.68 to 2.70 Å (of which 1 Lu is now 3.60 Å away), and lies 0.7 Å off the site.", "In HSE06 some of the charge is in a band at a charge of 0, so that state is left out.", "At a charge of −1 the extra electrons spread widely from each of the search's usual starting structures that settled in PBEsol, whose conduction band lies too low. So four distorted starting structures were relaxed again at a k-point where that band lies 0.25 eV higher. None gave a settled structure with those electrons localised in the gap. A DX centre isn't ruled out.", "These further numbers aren't settled. A state at a charge of 0 isn't counted, since some of the charge is in a band. If it is counted, then by HSE06's own states, at +1 and 0, (+1/0) lies 0.11 eV inside the conduction band. The energy of so spread an electron depends on the cell. At its one k-point, the perfect crystal's lowest empty level lies 0.36 eV above the conduction-band bottom, and the electron gains up to 0.09 eV by exchange with itself.", "A shallow level's depth isn't the hybrid's own, since the model takes its mass and permittivity from the study in r²SCAN. HSE06 often makes so wide a gap too narrow, by a few tenths of an eV or, in the widest, by over 2 eV, so levels may lie further from one edge or both than is given, and one just inside the true gap may be missed."], "on_the_method": {"known_error": "Twenty donors' levels were 0.13 eV from measured ones on average, but the eight deeper than 0.1 eV were 0.3 off and the worst 1.2."}}, "run_times": {"this_property": ["Our DFT code, r²SCAN single point (30 atoms, 12 k-points): 46 s on 4 vCPUs (Intel Xeon).", "Our DFT code, HSE06 single point (30 atoms, 12 k-points): 3.4 min on 32 vCPUs (Intel Xeon).", "Our DFT code, r²SCAN single point with band energies (30 atoms, 36 k-points, bands at 4 k-points): 12 s on 16 vCPUs (AMD EPYC).", "Our DFT code, r²SCAN DFPT Γ-point phonons, permittivity and Born charges with their ground state (30 atoms, 36 k-points, further k-points of its own for the field's response): 5.4 min on 16 vCPUs (AMD EPYC).", "pydefect, finite-size charge corrections, 12 runs: 2 to 3 s each on 4 vCPUs, summing to 29 s.", "Its runs, timed or not, include those on the perfect crystal, and the semilocal search for the defect's structures."]}}